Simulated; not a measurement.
{"formula": "Y2CuAl8", "space_group": "P4/mmm", "property": "optical response and colour of a metal", "method": {"name": "r²SCAN", "program": "dft", "known_error": "In our tests on 21 metals, its reflectance near 633 nm missed the measured one by 4 percentage points in the median, but by 19 to 28 in copper, TiN and AuAl₂, and in an earlier test by 38 in VN."}, "notes": ["The spectrum is that of independent particles, without local fields or spin–orbit coupling. The free electrons' damping isn't calculated, but taken as 0.1 eV. The transitions between bands are smeared by 0.1 eV, and their lifetimes, which would smooth peaks and dips, are left out.", "A reflectance is a flat surface's at normal incidence, and the colour is that of its mirror reflection in daylight. They and ε are means over polarisations. The film is free-standing and has that mean ε, and the sunlight is AM1.5G. The sphere is far smaller than the wavelength, and a value for a range is a mean over photon energy.", "The lowest plasmon is taken as the first energy at which ε₁ rises through zero with an ε₂ under 2, or under 5 if that zero is sharp. The strongest peak of energy loss can lie far higher. Over 8 eV ε₁ often grazes zero, so the plasmon can be many eV wide, and another zero could have counted. Its energy hasn't been tested against measurement."], "values": {"unscreened_plasma_energy_of_free_electrons_eV": 4.96, "least_unscreened_plasma_energy_over_polarisations_eV": 3.61, "polarisation_of_plasmon_and_onset": "across c", "lowest_plasmon_eV": 15.11, "interband_onset_eV": null, "reflectance_percent": {"450 nm": 63, "550 nm": 60, "633 nm": 55, "650 nm": 55}, "permittivity_at_633_nm": {"ε1": 6.3, "ε2": 26}, "interband_ε2": {"0.5 eV": 57, "0.75 eV": 42, "1 eV": 24, "1.25 eV": 19, "1.5 eV": 23, "2 eV": 26, "3 eV": 22, "5 eV": 7.5}, "colour_CIELAB": {"L*": 81, "a*": -1, "b*": -4, "C*": 4}, "sunlight_absorbed_by_an_opaque_piece_percent": 38, "daylight_through_a_10_nm_film_percent": 14, "width_of_hyperbolic_range_eV": 0.0, "absorption_of_a_small_sphere_in_water_um2_per_um3": {"400 to 700 nm": 9.4, "700 to 1350 nm": 5.5}, "mean_interband_ε2_from_800_to_2500_nm": 30}, "structure": {"cell": {"a": 4.269, "c": 11.014}, "sites": [["Y", "2g", 0, 0, 0.3102], ["Cu", "1a", 0, 0, 0], ["Al", "2e", 0, 0.5, 0.5], ["Al", "2h", 0.5, 0.5, 0.303], ["Al", "4i", 0, 0.5, 0.1222]], "relaxed_in": "r²SCAN", "starting_structure": "a calculated one from the Alexandria database"}, "ground_state": {"method": "r²SCAN", "program": "dft", "energy_above_hull_meV_per_atom": 51, "magnetic_order": "none"}, "notes_on_the_results": {"notes": ["The free electrons' plasma energy is 4.96 eV (5.5 across c and 3.6 along c). The plasmon is given for light polarised across c, where the crystal conducts best. That polarisation's ε₁ first rises through zero at 1.35 eV, but with an ε₂ of 19 that is too damped to count as a plasmon. The lowest zero that is sharp, or has little loss, is the plasmon at 15.11 eV.", "Up to 8 eV, the mean ε₂ of the transitions between bands has a local peak of 31 at 2.2 eV. For light polarised across c, the ε₂ of the transitions between bands is already over 1 at 0.3 eV, the lowest energy that is looked at, so no onset is given. A clear window, in which it stays under 1 just above the plasmon, is looked for only where the plasmon lies under 5 eV.", "The absorption of a small sphere of it in water has no strong, clear peak between 0.5 and 5 eV, but rises to 62 μm² per μm³ by 5 eV. The sphere's plasmon needs ε₁ near −3.5 and a small ε₂.", "From 0.43 eV to 0.63 eV, ε₁ is negative for one polarisation and positive for another, and that is the widest of several such stretches. But to count as hyperbolic it has to be larger in size than ε₂ in both, and no such range is 0.05 eV wide. Within that stretch it comes nearest at 0.49 eV, where ε is −130 + 76i across c and 6.9 + 83i along c."]}, "run_times": {"this_property": ["r²SCAN single point with independent-particle optics (11 atoms, 294 k-points, 147-point k-mesh for the optics, 104 bands, k·p interpolation between the k-points): 53 s on 4 vCPUs (AMD EPYC)."]}}